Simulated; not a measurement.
{"formula": "LaB2C2", "space_group": "P4/mbm", "property": "Seebeck coefficient against doping and temperature", "of": {"carriers": "electrons"}, "method": {"name": "Boltzmann equation at a constant relaxation time, on r²SCAN's bands with spin–orbit coupling", "program": "The DFT code and BoltzTraP2 26.3.1", "known_error": "In our tests on six undoped semimetals at 300 K, it had the wrong sign in four, and missed the measured coefficients by 9 to 177 μV/K. In later tests with the DFT code on ScAs and WSi₂, whose bands overlap by over 1 eV, it had the right signs, and missed their small coefficients by up to 7 μV/K. Our only test on a doped crystal whose bands overlap by over 0.1 eV in r²SCAN was Cu₃SbSe₄, which is really a semiconductor, and there it missed measured coefficients by up to 340 μV/K."}, "notes": ["Each mass is that of one parabolic band with as many electrons and the same conductivity or Seebeck coefficient. Those are of the electrons alone, and count the undoped crystal's own among them.", "The values without an axis are for grains of all orientations side by side.", "While one sign of carrier conducts, the coefficient depends on how the relaxation time changes with energy, and not on its length. The second set of values has scattering in proportion to the density of states, which in doped crystals missed measurements by more, nearly always falling short, and sometimes had the wrong sign. Among undoped semimetals it had the measured sign in CoSi, NbP, NbAs, TaAs and ScAs, but on r²SCAN's bands not in Fe₂VAl.", "Doping only moves the Fermi level in the static crystal's bands, which is crude at 10²¹ per cm³. Phonon drag and polarons are left out, and whether the crystal can be so doped or so heated isn't calculated."], "caution": "Some of these results are doubtful; see the notes after them.", "structure": {"cell": {"a": 5.39, "c": 4}, "sites": [["La", "2a", 0, 0, 0], ["B", "4h", 0.1379, 0.6379, 0.5], ["C", "4h", 0.339, 0.839, 0.5]], "relaxed_in": "r²SCAN", "starting_structure": "a measured one from the Crystallography Open Database"}, "values": {"net_doping_per_cm3": [1e+18, 1e+19, 1e+20, 1e+21], "seebeck_coefficient_microvolt_per_K": {"300 K": [-4, -4, -4, -4], "600 K": [-8, -8, -7, -7], "900 K": [-11, -11, -11, -11]}, "seebeck_coefficient_with_scattering_by_density_of_states_microvolt_per_K": {"300 K": [2, 2, 3, 3], "600 K": [3, 3, 3, 4], "900 K": [3, 3, 3, 3]}, "seebeck_coefficient_by_axis_microvolt_per_K": {"a": {"300 K": [-3, -3, -3, -3], "600 K": [-7, -7, -6, -6], "900 K": [-10, -10, -10, -9]}, "c": {"300 K": [-5, -5, -6, -7], "600 K": [-11, -11, -12, -13], "900 K": [-17, -17, -18, -19]}}, "conductivity_over_relaxation_time_1e18_per_ohm_m_s": {"300 K": [450, 450, 450, 460], "600 K": [450, 450, 450, 460], "900 K": [450, 450, 450, 460]}, "conductivity_over_relaxation_time_by_axis_1e18_per_ohm_m_s": {"a": {"300 K": [540, 540, 540, 560], "600 K": [540, 540, 540, 560], "900 K": [540, 540, 540, 550]}, "c": {"300 K": [260, 260, 260, 280], "600 K": [260, 260, 270, 280], "900 K": [270, 270, 270, 280]}}, "undoped_seebeck_coefficient_microvolt_per_K": {"300 K": -4, "600 K": -8, "900 K": -11}, "undoped_seebeck_coefficient_with_scattering_by_density_of_states_microvolt_per_K": {"300 K": 2, "600 K": 3, "900 K": 3}, "undoped_seebeck_coefficient_by_axis_microvolt_per_K": {"a": {"300 K": -3, "600 K": -7, "900 K": -10}, "c": {"300 K": -5, "600 K": -11, "900 K": -17}}, "undoped_conductivity_over_relaxation_time_1e18_per_ohm_m_s": {"300 K": 450, "600 K": 450, "900 K": 450}, "undoped_conductivity_over_relaxation_time_by_axis_1e18_per_ohm_m_s": {"a": {"300 K": 540, "600 K": 540, "900 K": 540}, "c": {"300 K": 260, "600 K": 260, "900 K": 270}}, "undoped_carriers_of_each_sign_per_cm3": {"300 K": 3.4e+21, "600 K": 3.4e+21, "900 K": 3.5e+21}, "fermi_level_above_the_conduction_band_bottom_eV": {"300 K": [0.93, 0.94, 0.94, 1.0], "600 K": [0.93, 0.93, 0.94, 1.0], "900 K": [0.93, 0.93, 0.93, 0.99]}, "conductivity_mass_in_electron_masses": {"300 K": [0.4, 0.4, 0.4, 0.42], "600 K": [0.4, 0.4, 0.4, 0.42], "900 K": [0.4, 0.4, 0.4, 0.42]}, "seebeck_mass_in_electron_masses": {"300 K": [0.83, 0.83, 0.84, 0.91], "600 K": [0.86, 0.86, 0.87, 0.94], "900 K": [0.89, 0.89, 0.89, 0.94]}, "highest_power_factor_over_relaxation_time_1e10_W_per_m_K2_s": {"300 K": 0.64, "600 K": 2.5, "900 K": 5.7}, "doping_at_that_power_factor_per_cm3": {"300 K": 5e+20, "600 K": 1e+17, "900 K": 1e+17}, "seebeck_coefficient_at_that_power_factor_microvolt_per_K": {"300 K": -4, "600 K": -8, "900 K": -11}, "overlap_of_these_bands_eV": 1.69}, "ground_state": {"method": "r²SCAN", "program": "dft", "energy_above_hull_meV_per_atom": 0, "magnetic_order": "none"}, "notes_on_the_results": {"notes": ["The undoped crystal's own electrons and holes change the coefficient by 10 μV/K or more up to 10²¹ per cm³ at 300 K, up to 10²¹ at 600 K and up to 10²¹ at 900 K, and the second set's often at heavier doping and lower temperature too. Those values hang on the overlap, and on giving electrons and holes the same relaxation time. r²SCAN can close a real gap.", "The bands have an overlap of 1.69 eV, against an overlap of 1.65 eV without spin–orbit coupling. A narrow gap or an overlap can change much with the method, and these results with it. r²SCAN puts empty f bands too low and filled ones too high, so these results would be unreliable if the narrow f bands of La lay near a band edge, which this calculation doesn't tell.", "Within 0.3 eV of their bottom, the conduction bands have minima at R (2 valleys). Valleys with a barrier of under 15 meV between them count as one.", "BoltzTraP2 interpolated the bands from 748 k-points that symmetry leaves distinct, and misses further points in and around the overlap by about 11 meV.", "If the real crystal has a gap, even HSE06 may leave it too narrow or closed, since the structure was relaxed without one, which can move the bonds that set it.", "The undoped values hang on the overlap, and the coefficient above all on the assumption that electrons and holes have the same relaxation time. At 300, 600 and 900 K the two sets disagree even in its sign, so the bands alone don't settle it.", "The highest power factor is sought among the dopings of 10¹⁷ to 10²¹ per cm³ that give the coefficient the carriers' own sign, and leave the Fermi level within 0.5 eV of the overlap. At 600 and 900 K it is still rising at one of those limits. At 300, 600 and 900 K its coefficient is under 100 μV/K in size, so the carriers' own conduction of heat would leave a poor thermoelectric."]}, "run_times": {"this_property": ["r²SCAN+SOC single point with band energies, 4 runs (10 atoms, 432 k-points): from 10 s (bands at 42 k-points) to 29 s (bands at 262 k-points) on 16 vCPUs (AMD EPYC), summing to 77 s.", "BoltzTraP2, band interpolation and Boltzmann transport (10 atoms, 10 bands, 748 irreducible k-points): 21 s on 4 vCPUs (AMD EPYC).", "BoltzTraP2, band interpolation and search for valleys (10 atoms, 10 bands, 748 irreducible k-points): 17 s on 4 vCPUs (AMD EPYC).", "Together these used 23 vCPU-minutes."]}}